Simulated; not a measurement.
{"material": "amorphous SiO₂/largely crystalline HfO₂ with an oxide layer of 75% Mo and 25% Ti", "family": "dipole layers between amorphous silica and largely crystalline hafnia", "design": {"dopant": "Mo", "codopant": "Ti", "share": 25}, "added_cations_1e14_per_cm2": {"Mo": 5.44, "Ti": 1.81}, "method": "Learned potentials made this structure. NEP89 quenched the two films, and PET-MAD relaxed them, and then, with every mass set to 25 u, melted the middle of the stack at 5000 K, held it at 3200 K for 4.5 ps, cooled it to 1400 K in 9 ps and then to 100 K, and relaxed it. r²SCAN at 500 eV (PAW, Γ point, dipole correction) then relaxed it for up to 12 steps, towards 0.12 eV/Å. Atoms tagged 0 stayed where the potentials put them, and those tagged 2 moved as one body. The undoped stacks' and crystalline oxides' values were calculated beforehand in the DFT code, with the same PAW files. A threshold shift is the vacuum step of a blank, which is the same stack with a layer of HfO₂, less this stack's.", "check_against_measurements": "This method missed its check: for six elements, differences between mean shifts were 0.32 V off, where 0.25 was allowed and predicting no change gives 0.44. That supports a large change's direction, and not its size. The other quantities are unchecked. No measured shift was compared for Mo. Measured with Ti alone, in other stacks: about +0.25 V for 1 nm of its oxide (Maeng et al., Applied Physics Letters 96, 082905, 2010).", "limits": "There is no silicon channel, gate metal or fixed charge, and the layer was put at the interface by hand. The potentials have no explicit long-range electrostatics. PET-MAD's energies favour large dipoles more than r²SCAN's do, so it probably exaggerates differences between layers. The slab's free faces can set its gap. The melt's height is fixed by an assumed volume for each oxide, which the added thickness mostly repeats.", "note": "This is one small glass. Its step scatters from glass to glass by 0.6 to 1.2 V, depending on the layer, so only the mean of many is a prediction. A state's shares are as the DFT code divides it among the atoms, and another division would give other shares.", "zero_of_the_shifts": "The blank only adds HfO₂ to HfO₂, which should shift nothing, yet its vacuum step lies 0.26 ± 0.05 V from that of the stack with no layer, for an unknown cause. So the zero of these shifts is unsure by about that much, and those from the blank were mostly more negative than the measured ones.", "threshold_shift_of_all_cells_V": {"mean": -0.298, "standard_error": 0.073, "cells": 119, "mean_from_the_stack_with_no_layer": -0.015}, "r2SCAN": {"vacuum_step_hafnia_less_silica_eV": -1.19, "slab_gap_eV": 2.564, "highest_filled_state_shares": {"O": 0.94, "Si": 0.02, "Hf": 0.02, "Mo": 0.0, "Ti": 0.02}, "lowest_empty_state_shares": {"O": 0.38, "Si": 0.0, "Hf": 0.02, "Mo": 0.53, "Ti": 0.07}, "threshold_shift_V": -0.5, "largest_force_left_eV_per_angstrom": 0.047, "dopants": {"Mo": {"effective_coordination_number": 3.97, "oxygen_bond_angstrom": 1.783, "share_of_its_oxygens_on_Si": 0.08, "share_of_its_oxygens_on_Hf": 0.42}, "Ti": {"effective_coordination_number": 4.51, "oxygen_bond_angstrom": 1.876, "share_of_its_oxygens_on_Si": 0.4, "share_of_its_oxygens_on_Hf": 0.2}}, "Si_O_Si_bridges": 43, "oxygens_on_one_Si": 11, "O_O_bonds": 0}, "structure_from_the_learned_potentials": {"cell_angstrom": [10.5, 10.5, 30.0], "elements": "O O O O O O O O O Si O O Si Si O Si Si Si O O O O O O O Si O O O O O Si O O O O O O O O O O Si Si Si O Si O O O Si O O O Si Si O O Si Si Si O Si O Si Si O O Si O Si Si O Hf O O O O O O O Hf Hf O O O Hf Hf O Hf O O O Hf Hf O Hf O O O Hf O O O O O O Hf O O O O Hf O O Hf O Hf Hf O O O O Hf O Hf O O O O O Hf O Hf Hf O Hf Hf O Hf O Hf O O Mo O O O Ti O O Mo O Mo Mo O O O O O O O O O Mo O Ti O O O O O Mo O", "tags": "100100010010101110101101110110001101111000110010000000101110111110110000222121121221112121122211111112121211212221111122122112111222221221222122111111111111111111111111111111", "positions_angstrom": [[2.6, 2.493, 10.078], [7.977, 2.748, 6.707], [0.426, 9.484, 7.289], [9.621, 9.087, 14.153], [2.584, 2.646, 5.579], [4.185, 0.449, 6.04], [9.515, 9.741, 5.102], [1.668, 5.761, 9.779], [2.039, 4.202, 7.605], [7.746, 1.691, 7.902], [10.144, 4.023, 13.378], [6.371, 1.012, 7.445], [3.375, 1.922, 8.79], [0.568, 9.525, 5.662], [4.613, 3.646, 13.179], [5.1, 4.411, 9.093], [1.38, 6.508, 11.182], [9.56, 9.828, 8.077], [8.326, 0.52, 11.453], [1.297, 8.131, 5.165], [8.457, 6.394, 9.848], [4.459, 3.081, 8.361], [8.597, 4.931, 5.465], [9.617, 8.979, 9.496], [7.67, 2.232, 9.421], [2.245, 1.862, 11.521], [0.085, 3.268, 6.077], [8.049, 8.394, 11.507], [6.704, 9.93, 9.828], [8.351, 9.051, 7.321], [9.152, 0.88, 7.907], [5.559, 10.349, 6.698], [7.011, 4.779, 12.674], [10.389, 7.094, 11.27], [2.138, 6.81, 7.341], [2.733, 8.466, 17.38], [7.976, 8.098, 16.198], [6.506, 2.436, 11.688], [1.914, 5.755, 12.558], [9.245, 4.48, 8.049], [2.243, 1.184, 7.731], [7.773, 6.522, 7.416], [9.132, 7.743, 10.471], [4.434, 10.078, 12.038], [9.147, 3.828, 6.541], [1.614, 5.299, 5.282], [5.8, 3.851, 12.083], [8.038, 7.598, 5.08], [1.598, 0.23, 5.329], [6.657, 4.666, 8.676], [1.607, 3.85, 6.087], [4.051, 5.562, 8.599], [10.165, 6.702, 6.445], [6.602, 9.758, 5.558], [7.926, 2.026, 11.012], [1.216, 6.734, 6.006], [0.703, 1.4, 11.475], [4.361, 9.204, 10.65], [5.144, 9.893, 9.408], [2.69, 1.112, 6.162], [7.288, 9.811, 11.342], [2.346, 7.826, 11.43], [9.703, 4.732, 16.332], [4.376, 0.792, 9.322], [0.023, 2.541, 12.576], [8.066, 5.465, 8.597], [5.078, 4.398, 10.719], [9.137, 2.878, 11.633], [8.619, 6.443, 6.043], [5.19, 9.317, 7.93], [2.451, 5.576, 8.353], [8.099, 9.102, 5.709], [5.538, 3.918, 23.103], [4.068, 7.418, 24.49], [2.773, 2.171, 24.865], [1.525, 5.636, 21.277], [5.215, 9.168, 24.916], [3.95, 8.985, 20.486], [7.045, 7.59, 18.905], [8.068, 3.92, 22.913], [1.912, 5.836, 17.951], [6.655, 5.668, 23.394], [1.404, 2.171, 23.39], [2.402, 3.044, 15.349], [6.793, 5.689, 21.317], [1.722, 2.045, 21.183], [1.405, 9.17, 23.388], [0.331, 5.471, 19.474], [10.466, 2.168, 24.917], [3.105, 0.269, 20.729], [5.757, 6.459, 16.672], [2.774, 9.173, 24.863], [2.772, 5.674, 24.864], [4.068, 0.418, 24.493], [8.012, 4.1, 20.724], [3.951, 0.549, 18.69], [2.949, 4.364, 13.88], [6.769, 0.564, 19.196], [0.404, 10.468, 16.169], [0.636, 5.264, 15.709], [5.697, 2.249, 19.09], [2.818, 7.42, 22.906], [1.576, 9.278, 21.339], [5.213, 5.667, 24.916], [9.843, 3.571, 20.01], [8.023, 5.671, 24.87], [7.159, 2.198, 21.259], [2.669, 3.957, 17.337], [0.288, 3.921, 23.104], [1.533, 0.093, 19.27], [0.289, 7.42, 23.103], [10.467, 9.17, 24.916], [9.319, 7.42, 24.496], [6.122, 2.066, 17.001], [9.718, 0.731, 19.99], [3.237, 3.966, 20.767], [9.175, 6.004, 20.484], [0.635, 2.103, 19.498], [4.067, 3.917, 24.494], [8.068, 0.42, 22.911], [3.87, 9.152, 13.254], [8.024, 2.172, 24.871], [8.07, 7.419, 22.912], [0.731, 1.887, 15.677], [9.306, 8.91, 20.819], [6.656, 2.17, 23.396], [6.826, 9.158, 21.319], [3.461, 0.877, 12.004], [1.018, 7.589, 19.585], [2.818, 0.42, 22.907], [5.54, 0.42, 23.104], [9.321, 0.418, 24.494], [0.29, 0.42, 23.1], [1.403, 5.671, 23.39], [2.827, 7.379, 20.826], [5.215, 2.169, 24.92], [6.656, 9.169, 23.393], [7.884, 0.328, 20.746], [5.542, 7.419, 23.103], [9.318, 3.919, 24.497], [8.024, 9.172, 24.869], [7.75, 7.386, 20.826], [2.816, 3.92, 22.909], [10.465, 5.67, 24.918], [9.692, 9.174, 15.82], [9.777, 3.103, 16.281], [5.826, 0.516, 14.773], [2.067, 7.644, 14.567], [8.379, 4.203, 13.785], [4.303, 2.157, 20.715], [8.28, 0.223, 16.12], [3.048, 7.526, 13.15], [1.892, 3.066, 12.604], [6.996, 1.377, 15.615], [3.694, 9.926, 17.28], [4.167, 3.571, 18.466], [3.984, 5.778, 20.557], [8.505, 5.188, 15.316], [5.412, 9.275, 16.932], [4.244, 6.323, 13.442], [3.112, 0.348, 15.979], [9.816, 9.183, 18.217], [6.918, 3.772, 19.184], [0.183, 7.766, 16.293], [0.192, 9.281, 19.684], [9.665, 5.311, 17.827], [1.748, 6.59, 16.302], [6.029, 10.138, 12.32], [1.78, 3.928, 19.381], [7.614, 2.651, 14.446], [1.447, 2.294, 17.629], [3.14, 5.417, 15.73], [6.558, 7.829, 17.206], [10.476, 1.591, 13.892]]}, "structure_after_r2SCAN": {"cell_angstrom": [10.5, 10.5, 30.0], "elements": "O O O O O O O O O Si O O Si Si O Si Si Si O O O O O O O Si O O O O O Si O O O O O O O O O O Si Si Si O Si O O O Si O O O Si Si O O Si Si Si O Si O Si Si O O Si O Si Si O Hf O O O O O O O Hf Hf O O O Hf Hf O Hf O O O Hf Hf O Hf O O O Hf O O O O O O Hf O O O O Hf O O Hf O Hf Hf O O O O Hf O Hf O O O O O Hf O Hf Hf O Hf Hf O Hf O Hf O O Mo O O O Ti O O Mo O Mo Mo O O O O O O O O O Mo O Ti O O O O O Mo O", "tags": "100100010010101110101101110110001101111000110010000000101110111110110000222121121221112121122211111112121211212221111122122112111222221221222122111111111111111111111111111111", "positions_angstrom": [[2.567, 2.459, 10.101], [7.977, 2.748, 6.707], [0.426, 9.484, 7.289], [9.482, 9.071, 14.162], [2.584, 2.646, 5.579], [4.185, 0.449, 6.04], [9.515, 9.741, 5.102], [1.667, 5.75, 9.781], [2.039, 4.202, 7.605], [7.746, 1.691, 7.902], [10.042, 3.954, 13.416], [6.371, 1.012, 7.445], [3.357, 1.914, 8.81], [0.568, 9.525, 5.662], [4.486, 3.604, 13.163], [5.094, 4.411, 9.095], [1.35, 6.479, 11.19], [9.56, 9.828, 8.077], [8.243, 0.52, 11.482], [1.297, 8.131, 5.165], [8.449, 6.397, 9.844], [4.44, 3.075, 8.389], [8.597, 4.931, 5.465], [9.603, 8.985, 9.498], [7.633, 2.222, 9.42], [2.162, 1.813, 11.526], [0.085, 3.268, 6.077], [8.022, 8.382, 11.506], [6.661, 9.906, 9.846], [8.351, 9.051, 7.321], [9.152, 0.88, 7.907], [5.559, 10.349, 6.698], [6.898, 4.754, 12.676], [10.371, 7.094, 11.262], [2.138, 6.81, 7.341], [2.508, 8.361, 17.357], [7.806, 8.052, 16.179], [6.411, 2.412, 11.675], [1.818, 5.698, 12.571], [9.245, 4.48, 8.049], [2.243, 1.184, 7.731], [7.773, 6.522, 7.416], [9.115, 7.749, 10.471], [4.362, 10.014, 12.044], [9.147, 3.828, 6.541], [1.614, 5.299, 5.282], [5.698, 3.82, 12.093], [8.038, 7.598, 5.08], [1.598, 0.23, 5.329], [6.657, 4.666, 8.676], [1.607, 3.85, 6.087], [4.051, 5.562, 8.599], [10.165, 6.702, 6.445], [6.602, 9.758, 5.558], [7.844, 2.017, 11.016], [1.216, 6.734, 6.006], [0.613, 1.379, 11.446], [4.305, 9.17, 10.634], [5.108, 9.876, 9.414], [2.69, 1.112, 6.162], [7.238, 9.786, 11.36], [2.325, 7.776, 11.468], [9.499, 4.715, 16.316], [4.354, 0.779, 9.331], [-0.076, 2.495, 12.573], [8.066, 5.465, 8.597], [5.032, 4.402, 10.718], [9.055, 2.878, 11.622], [8.619, 6.443, 6.043], [5.19, 9.317, 7.93], [2.451, 5.576, 8.353], [8.099, 9.102, 5.709], [5.176, 3.84, 23.143], [3.706, 7.341, 24.531], [2.411, 2.094, 24.906], [1.172, 5.554, 21.317], [4.853, 9.09, 24.956], [3.595, 8.908, 20.582], [6.824, 7.555, 18.893], [7.706, 3.842, 22.953], [1.672, 5.808, 18.011], [6.293, 5.59, 23.434], [1.042, 2.094, 23.431], [2.189, 3.007, 15.366], [6.459, 5.617, 21.352], [1.368, 2.006, 21.227], [1.043, 9.092, 23.428], [0.013, 5.417, 19.49], [10.104, 2.09, 24.957], [2.766, 0.195, 20.773], [5.666, 6.322, 16.651], [2.412, 9.095, 24.903], [2.41, 5.597, 24.905], [3.706, 0.34, 24.533], [7.692, 4.037, 20.769], [3.661, 0.386, 18.685], [2.823, 4.319, 13.909], [6.46, 0.485, 19.216], [0.192, 10.454, 16.194], [0.458, 5.224, 15.762], [5.409, 2.19, 19.109], [2.456, 7.342, 22.946], [1.206, 9.216, 21.373], [4.851, 5.59, 24.956], [9.522, 3.52, 20.028], [7.66, 5.593, 24.91], [6.807, 2.122, 21.285], [2.378, 3.91, 17.364], [-0.074, 3.843, 23.144], [1.213, 0.057, 19.318], [-0.073, 7.343, 23.143], [10.104, 9.092, 24.956], [8.957, 7.342, 24.536], [5.946, 2.011, 17.028], [9.398, 0.667, 20.035], [2.861, 3.875, 20.85], [8.835, 5.94, 20.489], [0.306, 2.049, 19.516], [3.705, 3.84, 24.534], [7.706, 0.342, 22.952], [3.841, 9.066, 13.264], [7.662, 2.094, 24.911], [7.708, 7.341, 22.952], [0.506, 1.873, 15.667], [8.951, 8.85, 20.818], [6.294, 2.092, 23.436], [6.479, 9.08, 21.352], [3.352, 0.792, 12.017], [0.674, 7.53, 19.631], [2.456, 0.343, 22.947], [5.178, 0.342, 23.144], [8.959, 0.341, 24.535], [-0.073, 0.342, 23.14], [1.041, 5.594, 23.43], [2.48, 7.289, 20.867], [4.853, 2.091, 24.961], [6.294, 9.092, 23.433], [7.55, 0.244, 20.779], [5.18, 7.341, 23.143], [8.956, 3.842, 24.538], [7.662, 9.095, 24.909], [7.412, 7.312, 20.862], [2.454, 3.842, 22.95], [10.103, 5.592, 24.958], [9.51, 9.14, 15.832], [9.528, 3.086, 16.221], [5.595, 0.527, 14.764], [1.915, 7.618, 14.578], [8.258, 4.163, 13.789], [3.94, 2.071, 20.704], [8.065, 0.18, 16.076], [2.962, 7.473, 13.212], [1.796, 3.004, 12.623], [6.789, 1.356, 15.61], [3.485, 9.814, 17.253], [3.893, 3.443, 18.407], [3.627, 5.68, 20.626], [8.345, 5.21, 15.268], [5.198, 9.147, 16.895], [4.1, 6.222, 13.558], [2.932, 0.249, 15.955], [9.563, 9.145, 18.209], [6.616, 3.714, 19.219], [-0.005, 7.729, 16.299], [-0.134, 9.239, 19.721], [9.401, 5.258, 17.822], [1.574, 6.572, 16.354], [5.96, 10.08, 12.327], [1.478, 3.863, 19.4], [7.431, 2.628, 14.448], [1.126, 2.252, 17.642], [2.936, 5.372, 15.794], [6.389, 7.735, 17.178], [10.332, 1.506, 13.859]]}, "run_times": ["melt and quench of 2 cells with the learned potential PET-MAD, 64 runs (174 atoms): 2,381 to 6,620 s each on 4 vCPUs (AMD EPYC, Intel Xeon).", "r²SCAN relaxation, 127 runs (174 atoms): 99 to 1,526 s each on 16 vCPUs (AMD EPYC, Intel Xeon).", "HSE06 single point, 4 runs (174 atoms): 614 to 946 s each on 16 vCPUs (AMD EPYC, Intel Xeon)."]}